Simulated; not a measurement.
{"formula": "AcB3O6", "space_group": "Ibam", "property": "effective masses", "method": {"name": "r²SCAN without spin–orbit coupling or phonons, as the bare bands' conductivity masses, averaged over each edge's carriers at 300 K", "program": "The DFT code and BoltzTraP2 26.3.1", "known_error": "In our tests against HSE06 with spin–orbit coupling, r²SCAN's mean masses were 8% off for the electrons of 12 semiconductors and 13% off for the holes of nine, which were mostly too light."}, "notes": ["A carrier's mass is the harmonic mean over directions.", "The distance to the next band is the least at one k-point, among the states within 0.1 eV of the edge.", "Coordinates of k are in the reciprocal axes of the conventional cell.", "The remaining notes are on the crystal's structure and ground state.", "The gap in r²SCAN is typically 20 to 30% too narrow, by our tests."], "caution": "The crystal's structure or ground state is in some doubt; see the notes after the results.", "structure": {"cell": {"a": 6.632, "b": 8.509, "c": 8.146}, "sites": [["Ac", "4a", 0, 0, 0.25], ["B", "4b", 0.5, 0, 0.25], ["B", "8j", 0.0995, 0.3261, 0], ["O", "8j", 0.0411, 0.1758, 0], ["O", "16k", 0.1369, 0.4056, 0.1473]], "relaxed_in": "r²SCAN", "starting_structure": "a calculated one from the Alexandria database"}, "values": {"electron_mass_mₑ": 0.58, "electron_masses_by_direction_mₑ": {"along c": 0.57, "along a": 0.58, "along b": 0.59}, "electron_density_of_states_mass_mₑ": 0.57, "effective_density_of_conduction_states_at_300_K_per_cm3": 1.1e+19, "conduction_bottom_at": "Γ", "distance_to_the_next_conduction_band_eV": 1.0, "hole_mass_mₑ": 2.3, "hole_masses_by_direction_mₑ": {"along c": 1.0, "along b": 4.0, "along a": 27}, "hole_density_of_states_mass_mₑ": 6.4, "effective_density_of_valence_states_at_300_K_per_cm3": 4.1e+20, "valence_top_at": "near k = (0, 0.52, 0)", "distance_to_the_next_valence_band_eV": 0.19}, "ground_state": {"method": "r²SCAN", "program": "dft", "energy_above_hull_meV_per_atom": 30, "magnetic_order": "none"}, "notes_on_the_results": {"notes": ["The remaining notes are on the crystal's structure and ground state.", "The crystal lies 30 meV per atom above another structure of this formula, one built by analogy in space group P2_1/c."]}, "run_times": {"this_property": ["r²SCAN single point with band energies, 5 runs (20 atoms, 45 k-points): from 11 s (bands at 51 k-points) to 30 s (bands at 320 k-points) on 16 vCPUs, summing to 1.8 min.", "r²SCAN single point with band energies (20 atoms, 45 k-points, bands at 1 k-point): 7 s on 4 vCPUs (AMD EPYC).", "BoltzTraP2, band interpolation and Boltzmann transport (20 atoms, 4 bands, 551 irreducible k-points): 4 s on 4 vCPUs (Intel Xeon).", "Together these used 29 vCPU-minutes."]}}